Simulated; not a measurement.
{"material": "amorphous SiO₂/largely crystalline HfO₂ with an oxide layer of 50% Y and 50% Zr", "family": "dipole layers between amorphous silica and largely crystalline hafnia", "design": {"dopant": "Y", "codopant": "Zr", "share": 50}, "added_cations_1e14_per_cm2": {"Y": 3.63, "Zr": 3.63}, "method": "Learned potentials made this structure. NEP89 quenched the two films, and PET-MAD relaxed them, and then, with every mass set to 25 u, melted the middle of the stack at 5000 K, held it at 3200 K for 4.5 ps, cooled it to 1400 K in 9 ps and then to 100 K, and relaxed it. r²SCAN at 500 eV (PAW, Γ point, dipole correction) then relaxed it for up to 12 steps, towards 0.12 eV/Å. Atoms tagged 0 stayed where the potentials put them, and those tagged 2 moved as one body. The undoped stacks' and crystalline oxides' values were calculated beforehand in the DFT code, with the same PAW files. A threshold shift is the vacuum step of a blank, which is the same stack with a layer of HfO₂, less this stack's.", "check_against_measurements": "This method missed its check: for six elements, differences between mean shifts were 0.32 V off, where 0.25 was allowed and predicting no change gives 0.44. That supports a large change's direction, and not its size. The other quantities are unchecked. Measured with Y alone, in other stacks: −0.14 V for 0.1 nm of its oxide, and −0.22 V for 0.7 nm (Zheng et al., IEEE Transactions on Electron Devices, 2022). No measured shift was compared for Zr.", "limits": "There is no silicon channel, gate metal or fixed charge, and the layer was put at the interface by hand. The potentials have no explicit long-range electrostatics. PET-MAD's energies favour large dipoles more than r²SCAN's do, so it probably exaggerates differences between layers. The slab's free faces can set its gap. The melt's height is fixed by an assumed volume for each oxide, which the added thickness mostly repeats.", "note": "This is one small glass. Its step scatters from glass to glass by 0.6 to 1.2 V, depending on the layer, so only the mean of many is a prediction. A state's shares are as the DFT code divides it among the atoms, and another division would give other shares.", "zero_of_the_shifts": "The blank only adds HfO₂ to HfO₂, which should shift nothing, yet its vacuum step lies 0.26 ± 0.05 V from that of the stack with no layer, for an unknown cause. So the zero of these shifts is unsure by about that much, and those from the blank were mostly more negative than the measured ones.", "threshold_shift_of_all_cells_V": {"mean": -0.286, "standard_error": 0.068, "cells": 128, "mean_from_the_stack_with_no_layer": -0.021}, "r2SCAN": {"vacuum_step_hafnia_less_silica_eV": -1.832, "slab_gap_eV": 3.318, "highest_filled_state_shares": {"O": 0.93, "Si": 0.01, "Hf": 0.01, "Y": 0.04, "Zr": 0.01}, "lowest_empty_state_shares": {"O": 0.39, "Si": 0.0, "Hf": 0.6, "Y": 0.0, "Zr": 0.01}, "threshold_shift_V": -0.554, "largest_force_left_eV_per_angstrom": 0.085, "dopants": {"Y": {"effective_coordination_number": 4.81, "oxygen_bond_angstrom": 2.233, "share_of_its_oxygens_on_Si": 0.62, "share_of_its_oxygens_on_Hf": 0.33}, "Zr": {"effective_coordination_number": 5.53, "oxygen_bond_angstrom": 2.093, "share_of_its_oxygens_on_Si": 0.41, "share_of_its_oxygens_on_Hf": 0.59}}, "Si_O_Si_bridges": 40, "oxygens_on_one_Si": 16, "O_O_bonds": 0}, "structure_from_the_learned_potentials": {"cell_angstrom": [10.5, 10.5, 29.0], "elements": "O Si Si Si O O O Si O O O Si Si O Si O Si Si Si O Si O O Si O O O Si Si O O O O O Si O O Si O O Si O O O O Si O O Si O O O O Si O Si O O O Si Si O O Si O O O O O O O O Hf O O Hf O O O O Hf O O Hf Hf O Hf O O O Hf O Hf O O O O O Hf O Hf O O O Hf O O Hf O O Hf Hf O O Hf O O O O Hf Hf O O O O Hf O Hf O O Hf O O O Hf O O O Hf O Hf O O Hf Y O Y O O O O O Zr O Zr Y O O Y Zr Zr O O O O O", "tags": "1110001111100100011011100101100111000101100000110010101100000111001000012121221112122112221111122121211122121111212222112211112222121122222211211111111111111111111111", "positions_angstrom": [[5.682, 3.1, 14.146], [3.495, 5.058, 10.904], [6.71, 7.019, 8.979], [1.159, 3.825, 5.866], [6.919, 7.622, 5.882], [6.469, 1.469, 6.104], [9.898, 4.521, 9.894], [0.753, 1.947, 15.798], [7.789, 10.23, 10.947], [4.556, 6.218, 11.615], [0.966, 10.007, 10.685], [8.874, 3.632, 6.192], [10.361, 4.846, 8.367], [7.593, 3.165, 17.827], [3.841, 4.795, 5.67], [1.033, 4.197, 7.453], [7.846, 0.888, 6.781], [8.108, 0.997, 9.916], [3.857, 10.129, 10.126], [4.77, 3.497, 5.271], [8.848, 5.543, 10.702], [3.556, 8.621, 10.806], [9.021, 2.475, 13.245], [8.081, 8.376, 6.766], [1.217, 0.791, 8.103], [9.697, 6.818, 11.275], [1.856, 8.238, 7.284], [6.332, 10.158, 11.676], [0.335, 0.062, 9.263], [8.982, 2.022, 6.485], [10.392, 9.069, 8.736], [2.389, 5.938, 10.161], [5.908, 7.794, 10.093], [9.786, 8.457, 13.813], [2.26, 1.358, 7.0], [3.602, 4.779, 7.269], [3.718, 9.927, 8.494], [0.037, 2.926, 13.073], [2.317, 4.683, 5.078], [0.194, 4.527, 12.808], [5.04, 3.863, 15.489], [7.567, 8.204, 8.325], [1.594, 2.268, 5.852], [10.159, 4.002, 5.24], [4.715, 6.122, 5.348], [6.066, 3.047, 6.154], [3.093, 4.203, 12.17], [5.369, 0.05, 10.42], [0.318, 7.854, 7.759], [0.245, 6.421, 8.533], [9.733, 1.091, 9.762], [8.157, 9.908, 6.225], [0.877, 1.862, 12.128], [4.162, 3.597, 8.212], [0.898, 2.922, 14.511], [4.897, 7.753, 11.316], [7.372, 3.883, 5.63], [3.384, 2.216, 7.813], [7.768, 0.681, 8.366], [3.17, 9.232, 7.117], [5.41, 7.195, 6.358], [4.192, 4.068, 9.756], [7.677, 5.899, 9.601], [1.648, 0.457, 11.914], [5.585, 6.609, 7.873], [2.811, 0.039, 6.224], [3.015, 0.714, 11.008], [9.612, 7.793, 6.639], [8.996, 4.578, 7.514], [4.389, 8.449, 6.426], [5.712, 3.369, 7.726], [1.728, 10.019, 13.205], [4.335, 10.295, 23.494], [4.985, 2.469, 16.423], [5.808, 10.296, 22.109], [8.21, 10.131, 19.769], [3.043, 8.552, 23.866], [8.328, 6.794, 21.914], [4.219, 1.498, 19.529], [7.06, 8.533, 20.229], [1.369, 8.364, 14.454], [8.331, 3.295, 21.915], [9.744, 8.774, 19.608], [4.335, 3.295, 23.496], [6.92, 5.048, 22.4], [5.401, 6.998, 17.688], [3.549, 9.908, 19.822], [5.803, 6.796, 22.106], [0.236, 1.545, 23.917], [0.236, 8.546, 23.919], [7.982, 3.298, 19.745], [9.516, 1.897, 19.236], [0.671, 3.177, 19.12], [9.662, 4.572, 19.663], [7.022, 5.103, 20.291], [3.082, 10.296, 21.908], [5.483, 8.544, 23.922], [1.942, 8.575, 20.319], [9.587, 3.295, 23.497], [8.409, 10.316, 17.807], [1.669, 5.05, 22.394], [2.587, 3.127, 18.187], [3.611, 4.485, 15.32], [7.178, 1.453, 20.288], [1.673, 1.547, 22.393], [0.551, 6.798, 22.104], [1.875, 4.798, 20.217], [6.923, 1.545, 22.402], [8.352, 6.414, 14.978], [10.022, 0.9, 15.631], [9.34, 6.652, 19.773], [2.735, 6.707, 19.672], [5.807, 3.296, 22.109], [0.637, 6.764, 18.944], [1.672, 8.548, 22.392], [0.556, 10.297, 22.103], [0.234, 5.047, 23.919], [5.481, 5.047, 23.922], [2.775, 7.795, 17.936], [5.928, 6.777, 19.558], [9.585, 6.796, 23.496], [8.333, 10.289, 21.916], [4.363, 5.32, 19.666], [7.97, 6.688, 18.342], [6.282, 0.75, 12.879], [0.951, 8.751, 18.239], [3.08, 3.298, 21.912], [9.59, 10.293, 23.495], [8.294, 5.048, 23.87], [8.296, 1.548, 23.871], [3.543, 3.363, 19.899], [3.04, 5.052, 23.865], [4.42, 8.038, 20.051], [2.101, 10.425, 18.478], [6.921, 8.546, 22.399], [3.076, 6.805, 21.91], [0.555, 3.298, 22.104], [3.044, 1.548, 23.865], [4.332, 6.797, 23.494], [5.484, 1.545, 23.922], [4.51, 8.542, 16.577], [1.666, 7.154, 12.818], [8.294, 8.545, 23.872], [7.096, 6.517, 16.468], [8.78, 9.394, 15.499], [4.622, 9.949, 18.089], [2.166, 5.068, 13.895], [4.443, 10.468, 15.693], [7.477, 0.869, 15.641], [0.122, 2.808, 17.084], [6.127, 4.908, 16.011], [3.173, 8.048, 15.228], [8.736, 1.703, 17.146], [0.632, 6.387, 14.89], [9.686, 6.391, 13.508], [7.198, 3.096, 12.411], [5.719, 8.759, 12.34], [8.126, 5.039, 12.056], [1.244, 7.55, 10.829], [3.622, 1.228, 17.39], [5.76, 1.124, 14.833], [0.293, 8.819, 16.375], [6.538, 8.367, 15.864], [7.442, 2.311, 10.482], [2.149, 1.273, 16.086], [1.7, 1.989, 20.323]]}, "structure_after_r2SCAN": {"cell_angstrom": [10.5, 10.5, 29.0], "elements": "O Si Si Si O O O Si O O O Si Si O Si O Si Si Si O Si O O Si O O O Si Si O O O O O Si O O Si O O Si O O O O Si O O Si O O O O Si O Si O O O Si Si O O Si O O O O O O O O Hf O O Hf O O O O Hf O O Hf Hf O Hf O O O Hf O Hf O O O O O Hf O Hf O O O Hf O O Hf O O Hf Hf O O Hf O O O O Hf Hf O O O O Hf O Hf O O Hf O O O Hf O O O Hf O Hf O O Hf Y O Y O O O O O Zr O Zr Y O O Y Zr Zr O O O O O", "tags": "1110001111100100011011100101100111000101100000110010101100000111001000012121221112122112221111122121211122121111212222112211112222121122222211211111111111111111111111", "positions_angstrom": [[5.686, 2.686, 14.092], [3.51, 4.984, 10.931], [6.738, 6.986, 8.964], [1.159, 3.825, 5.866], [6.919, 7.622, 5.882], [6.469, 1.469, 6.104], [9.921, 4.46, 9.88], [0.871, 1.497, 15.725], [7.876, 10.069, 10.861], [4.563, 6.153, 11.63], [1.067, 9.955, 10.646], [8.874, 3.632, 6.192], [10.361, 4.846, 8.367], [7.722, 2.559, 17.756], [3.841, 4.795, 5.67], [1.033, 4.197, 7.453], [7.846, 0.888, 6.781], [8.156, 0.911, 9.913], [3.924, 10.065, 10.113], [4.77, 3.497, 5.271], [8.875, 5.46, 10.703], [3.597, 8.556, 10.786], [9.146, 2.365, 13.33], [8.081, 8.376, 6.766], [1.217, 0.791, 8.103], [9.772, 6.698, 11.281], [1.856, 8.238, 7.284], [6.435, 10.011, 11.612], [0.377, 0.041, 9.268], [8.982, 2.022, 6.485], [10.392, 9.069, 8.736], [2.389, 5.847, 10.184], [5.93, 7.72, 10.096], [9.99, 8.258, 13.71], [2.26, 1.358, 7.0], [3.602, 4.779, 7.269], [3.718, 9.927, 8.494], [0.18, 2.753, 13.15], [2.317, 4.683, 5.078], [0.385, 4.344, 12.904], [5.193, 3.436, 15.481], [7.567, 8.204, 8.325], [1.594, 2.268, 5.852], [10.159, 4.002, 5.24], [4.715, 6.122, 5.348], [6.066, 3.047, 6.154], [3.173, 4.117, 12.209], [5.451, -0.068, 10.387], [0.318, 7.854, 7.759], [0.245, 6.421, 8.533], [9.773, 1.047, 9.789], [8.157, 9.908, 6.225], [0.966, 1.712, 12.147], [4.162, 3.597, 8.212], [1.054, 2.618, 14.565], [4.919, 7.672, 11.31], [7.372, 3.883, 5.63], [3.384, 2.216, 7.813], [7.768, 0.681, 8.366], [3.17, 9.232, 7.117], [5.41, 7.195, 6.358], [4.202, 4.03, 9.761], [7.713, 5.882, 9.618], [1.769, 0.341, 11.901], [5.585, 6.609, 7.873], [2.811, 0.039, 6.224], [3.129, 0.654, 11.022], [9.612, 7.793, 6.639], [8.996, 4.578, 7.514], [4.389, 8.449, 6.426], [5.712, 3.369, 7.726], [1.907, 9.843, 13.141], [4.504, 9.639, 23.391], [5.071, 2.014, 16.372], [5.977, 9.64, 22.006], [8.366, 9.51, 19.658], [3.212, 7.897, 23.763], [8.497, 6.138, 21.812], [4.371, 0.888, 19.443], [7.228, 7.899, 20.133], [1.51, 8.195, 14.414], [8.5, 2.639, 21.813], [9.901, 8.157, 19.493], [4.505, 2.64, 23.394], [7.089, 4.392, 22.298], [5.564, 6.419, 17.588], [3.711, 9.288, 19.716], [5.972, 6.141, 22.004], [0.406, 0.889, 23.814], [0.405, 7.891, 23.816], [8.137, 2.662, 19.657], [9.659, 1.264, 19.162], [0.812, 2.548, 19.064], [9.81, 3.952, 19.592], [7.162, 4.453, 20.194], [3.251, 9.641, 21.805], [5.652, 7.888, 23.819], [2.099, 7.943, 20.212], [9.756, 2.639, 23.394], [8.538, 9.726, 17.702], [1.838, 4.394, 22.292], [2.722, 2.504, 18.103], [3.846, 4.243, 15.425], [7.328, 0.809, 20.198], [1.842, 0.892, 22.291], [0.721, 6.143, 22.001], [2.028, 4.159, 20.128], [7.092, 0.89, 22.299], [8.6, 6.394, 15.013], [10.128, 0.477, 15.472], [9.51, 6.021, 19.673], [2.883, 6.079, 19.542], [5.976, 2.641, 22.007], [0.792, 6.137, 18.823], [1.841, 7.892, 22.29], [0.726, 9.641, 22.0], [0.403, 4.391, 23.817], [5.65, 4.391, 23.82], [2.926, 7.199, 17.823], [6.078, 6.146, 19.46], [9.754, 6.14, 23.394], [8.503, 9.634, 21.813], [4.508, 4.703, 19.532], [8.131, 6.071, 18.251], [6.451, 0.571, 12.825], [1.098, 8.157, 18.15], [3.249, 2.642, 21.81], [9.759, 9.638, 23.393], [8.463, 4.392, 23.767], [8.466, 0.892, 23.768], [3.697, 2.742, 19.796], [3.209, 4.396, 23.763], [4.572, 7.404, 19.943], [2.265, 9.816, 18.374], [7.09, 7.89, 22.297], [3.245, 6.15, 21.808], [0.724, 2.642, 22.001], [3.213, 0.893, 23.762], [4.502, 6.142, 23.392], [5.653, 0.89, 23.82], [4.634, 7.999, 16.481], [1.688, 6.956, 12.79], [8.463, 7.89, 23.77], [7.252, 6.041, 16.393], [8.837, 8.834, 15.413], [4.778, 9.369, 18.001], [2.393, 4.955, 14.017], [4.548, 9.981, 15.635], [7.543, 0.343, 15.571], [0.241, 2.267, 17.06], [6.472, 4.352, 15.863], [3.304, 7.576, 15.08], [8.855, 1.122, 17.032], [0.787, 6.19, 14.897], [9.903, 6.179, 13.457], [7.307, 2.931, 12.495], [5.774, 8.652, 12.329], [8.234, 4.898, 12.076], [1.293, 7.492, 10.829], [3.723, 0.654, 17.3], [5.832, 0.696, 14.769], [0.455, 8.455, 16.316], [6.577, 7.864, 15.784], [7.49, 2.188, 10.559], [2.242, 0.742, 15.983], [1.866, 1.337, 20.23]]}, "run_times": ["melt and quench of 2 cells with the learned potential PET-MAD, 64 runs (166 atoms): 2,063 to 6,118 s each on 4 vCPUs (AMD EPYC, Intel Xeon).", "r²SCAN relaxation, 128 runs (166 atoms): 125 to 1,102 s each on 16 vCPUs (AMD EPYC, Intel Xeon).", "HSE06 single point, 4 runs (166 atoms): 423 to 1,475 s each on 16 vCPUs (AMD EPYC, Intel Xeon)."]}